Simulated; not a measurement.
{"formula": "Ba2TiSi2O8", "space_group": "P4bm", "property": "point defect", "of": {"defect": "P on Si's site"}, "method": {"name": "r²SCAN supercell at one k-point, searched from several starting structures in PBEsol, corrected for its size, and set against HSE06's band edges", "program": "VASP 6.6.1, with our DFT code for the band edges and the permittivity, and pydefect 0.10.1 for the correction"}, "notes": ["Charges from +1 to −3 were calculated, in a supercell of 52 atoms whose images lie 10.0 Å apart. There, at one mean-value k-point, away from Γ, VASP relaxed 21 defect structures with PBEsol, and then, with r²SCAN, the best at each charge that the defect held. A relaxation stops, often at its first step in the second functional, once it is predicted to gain under 4 meV more in the first or 8 meV in the second, and that gain is counted. One that runs out of steps may have up to 50 meV left. The size correction (after Kumagai and Oba) uses a static permittivity of 8.1 to 16.4 by axis.", "The remaining notes are on the crystal's structure and ground state.", "In a wide-gap oxide of Ti, V, Nb, Ta, Mo or W, the gap in r²SCAN is typically 0 to 15% below the measured edge of absorption, by our tests."], "caution": "Some of these results are doubtful; see the notes after them.", "values": {"host_band_gap_eV": 5.85, "stable_charges": [1, 0, -1], "further_charges_may_be_stable": true, "transition_levels": [{"charges": "+1/0", "above_valence_band_eV": null, "below_conduction_band_eV": null}, {"charges": "0/-1", "above_valence_band_eV": null, "below_conduction_band_eV": null}], "formation_energy_with_fermi_level_at_valence_band_top_eV": {"+1": -3.4, "0": null, "-1": 6.72}, "formation_energy_with_fermi_level_in_mid_gap_eV": -0.48, "growth_for_these_energies": {"favours_the_defect": "most", "chemical_potentials_from_elements_at_0_K_eV": {"P": -0.2, "Si": -1.58}, "in_equilibrium_with": ["solid Ba₄Ti₁₃O₃₀ from the Materials Project", "solid BaTiSi₃O₉ from the Materials Project", "solid TiP from the Materials Project", "solid Ba₃(PO₄)₂ from the Materials Project"]}, "unpaired_electrons": {"+1": 0, "0": 1, "-1": 0}}, "structure": {"cell": {"a": 8.552, "c": 5.214}, "sites": [["Ba", "4c", 0.1731, 0.6731, 0], ["Ti", "2a", 0, 0, 0.4596], ["Si", "4c", 0.3719, 0.8719, 0.4831], ["O", "2a", 0, 0, 0.7833], ["O", "2b", 0.5, 0, 0.3673], ["O", "4c", 0.3736, 0.8736, 0.7884], ["O", "8d", 0.0772, 0.2073, 0.3518]], "relaxed_in": "r²SCAN", "starting_structure": "a measured one from the Crystallography Open Database"}, "ground_state": {"method": "r²SCAN", "program": "our DFT code", "energy_above_hull_meV_per_atom": 0, "magnetic_order": "none"}, "notes_on_the_results": {"notes": ["Aligned by the mean electrostatic potential, HSE06's valence-band top lies 0.80 eV below r²SCAN's, and its conduction-band bottom 0.70 eV above r²SCAN's, whose gap is 4.36 eV with the supercell's settings. Unless it is said below, a deep level stays put while those edges move, so its depth changes by that edge's shift.", "At a charge of +1, it has 4 O at 1.50 to 1.58 Å, where Si had 4 O at 1.59 to 1.66 Å. At a charge of 0, with one unpaired electron and 70% of the atoms' spin on two Ti, it has 4 O at 1.51 to 1.58 Å, where Si had 4 O at 1.59 to 1.66 Å. At a charge of −1, it has 3 O at 1.56 to 1.62 Å, where Si had 4 O at 1.59 to 1.66 Å (of which 1 O is now 2.98 Å away), and lies 0.9 Å off the site. At a charge of −2, with one unpaired electron and 76% of the atoms' spin on one Ti, it has 3 O at 1.55 to 1.69 Å, where Si had 4 O at 1.59 to 1.66 Å (of which 1 O is now 3.28 Å away), and lies 1.2 Å off the site.", "At a charge of −3 it or the atoms near it can rearrange, but the best such structure that was found misses being stable by 0.31 eV where it comes nearest: it has 2 O at 1.58 to 1.62 Å, where Si had 4 O at 1.59 to 1.66 Å (of which 2 O are now 2.87 to 3.75 Å away), and lies 1.7 Å off the site.", "At a charge of 0 the defect can capture a hole from the valence-band top, which frees 4.96 eV. Its luminescence isn't settled, since its level (+1/0) turns on whether one of its orbitals moves with a band edge, which is in doubt, so these numbers are only for information. The atoms then move, by 1.4 amu^½ Å in mass-weighted distance, and give 0.55 eV to phonons, so the emission peaks at 4.41 eV. Of that relaxation, 0.36 eV is the correction for the cell's size, mostly for the ions' polarisation beyond it. The motion and its forces are only those within the cell. By the forces that set off that motion, the phonons' mean energy is 87 meV, and so the Huang–Rhys factor is 6.3. That makes the band 0.51 eV wide at half its height in the cold, and 0.53 eV at 300 K. The two states' parabolas cross 8.9 eV up, which is the classical barrier to capture without light. Any error in HSE06's gap passes into these energies.", "At a charge of −3 at least one starting structure didn't settle, or rearranged the whole cell, and is left out.", "At a charge of −2 the last electron lies on the host, is repelled by the defect, and is bound by less than the conduction-band bottom moves from r²SCAN to HSE06, so that charge isn't counted. Whether a charge more negative than −1 is stable isn't known, since that turns on an energy that this method can't give.", "These numbers aren't settled, and are only for information. With the Fermi level at the valence-band top, the formation energy came out at 1.55 eV at a charge of 0, 12.14 eV at −2 and 18.30 eV at −3. Counted from the valence-band top, the runs put the level (+1/0) at 4.96 eV, the level (0/−1) at 5.17 eV and the level (−1/−2) at 5.42 eV.", "O₂ is taken as no richer than at 1000 K and 1 bar, and all else is at 0 K. With the Fermi level less than 3.40 eV above the valence-band top its energy is below zero, so it would form until it had pushed the Fermi level back.", "The energy at a charge of 0 and the levels beside it aren't settled, since they turn on whether one of its orbitals shifts with a band edge from r²SCAN to HSE06. Only the nearest neighbours are listed, so longer bonds may be left out. In such a compound of Ti, HSE06's gap may be too wide as well as too narrow, and the levels' depths err with it. The edges' error also passes into the formation energies of charged states, and of those with a shallow or localised carrier."], "on_the_method": {"known_error": "Twenty donors' levels were 0.15 eV from measured ones on average, but the seven deeper than 0.1 eV were 0.4 off and the worst 1.4; formation energies were 0.5 eV off for Schottky and Frenkel pairs, nearly all in halides, and a like calculation of neutral oxygen vacancies was 0.8 eV off."}}, "run_times": {"this_property": ["Our DFT code, r²SCAN single point (26 atoms, 24 k-points): 9 s on 4 vCPUs (Intel Xeon 6975P-C).", "Our DFT code, HSE06 single point with band energies (26 atoms, 16 k-points, bands at 5 k-points): 2.0 min on 16 vCPUs (AMD EPYC).", "Our DFT code, r²SCAN single point with band energies (26 atoms, 54 k-points, bands at 4 k-points): 25 s on 4 vCPUs (Intel Xeon 6975P-C).", "Our DFT code, r²SCAN DFPT Γ-point phonons, permittivity and Born charges with their ground state (26 atoms, 24 k-points, further k-points of its own for the field's response): 98 s on 16 vCPUs (AMD EPYC).", "pydefect, finite-size charge corrections, 24 runs: 2 s each on 4 vCPUs (AMD EPYC), summing to 48 s.", "Its runs, timed or not, include those on the perfect crystal, and any on an element, but not those behind its hull of competing phases."]}}